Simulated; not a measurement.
{"formula": "Ti2Ni2SnSb", "space_group": "R3m", "property": "orbital make-up of the electronic states", "method": {"name": "r²SCAN, with Löwdin's projections of the states", "program": "our DFT code", "known_error": "In our tests on 61 crystals, our DFT code and VASP agreed within 0.05 eV on a centre and 1 point on a share nine times in ten, but another choice of orbitals often changes a share by 10 to 60% of itself, and typically moves a centre by 0.1 eV, or by 0.3 for an early metal's d and 0.7 for a metal's p."}, "notes": ["Our DFT code projects the states on free atoms' orbitals, made orthogonal by Löwdin's method, and our own script averages over energy, so counts and shares are approximate.", "A shell's centre is the mean energy of the middle 80% of its filled states, over all its element's atoms, and its marks are the means around their 10% and 90% points. Its count includes its share of the bonds, so a formally empty shell has one too.", "Energies are from the Fermi level, and states are counted down to −12 eV, or −17 for Ti 3d, Sn 5s, Sn 5p, Sb 5s and Sb 5p. A shell may have gaps between its marks, so its centre is a mean and needn't be a level. Weight in a distant band can pull a mark far out, and the centre too.", "Densities of states are of both spins, and are converged to about 5%, except beside narrow peaks and in dips. Those at the Fermi level are averaged over about 0.1 eV, so beside a steep edge they take in its tail.", "The rest of the states lies in shells that aren't named, such as most elements' outer s, or in no orbital, as between the atoms. Most metals' empty p shells aren't projected on, so their neighbours' counts and shares take in part of that weight.", "These states are calculated without spin–orbit coupling, which would split Sb 5p and Sn 5p."], "values": {"filled_shells": {"Ti 3d": {"electrons_per_atom": 2.9, "centre_eV": -2.62, "lower_mark_eV": -5.5, "upper_mark_eV": -0.8}, "Ni 3d": {"electrons_per_atom": 8.9, "centre_eV": -3.15, "lower_mark_eV": -4.3, "upper_mark_eV": -2.1}, "Sn 5s": {"electrons_per_atom": 1.4, "centre_eV": -8.76, "lower_mark_eV": -9.8, "upper_mark_eV": -5.2}, "Sn 5p": {"electrons_per_atom": 3.3, "centre_eV": -3.63, "lower_mark_eV": -5.9, "upper_mark_eV": -1.7}, "Sb 5s": {"electrons_per_atom": 1.6, "centre_eV": -11.16, "lower_mark_eV": -12.0, "upper_mark_eV": -7.7}, "Sb 5p": {"electrons_per_atom": 3.8, "centre_eV": -4.59, "lower_mark_eV": -6.4, "upper_mark_eV": -2.1}}, "states_at_the_fermi_level_per_eV_per_atom": 0.57, "mean_states_per_eV_per_atom_in_ranges_from_the_fermi_level": {"−1.5 to 0 eV": 0.19, "−0.3 to 0 eV": 0.42, "0 to 0.3 eV": 0.94, "0 to 1.5 eV": 1.46}, "shares_at_the_fermi_level_percent": {"Ti 3d": 63, "Ni 3d": 24, "Sb 5p": 4, "Sn 5p": 4, "the rest": 4}, "states_at_the_fermi_level_per_eV_per_atom_of_its_element": {"Ti 3d": 1.08, "Ni 3d": 0.42, "Sn 5s": 0.005, "Sn 5p": 0.14, "Sb 5s": 0.008, "Sb 5p": 0.15}}, "structure": {"cell": {"a": 4.177, "c": 20.449}, "sites": [["Ti", "3a", 0, 0, 0], ["Ti", "3a", 0, 0, 0.4969], ["Ni", "3a", 0, 0, 0.1243], ["Ni", "3a", 0, 0, 0.6223], ["Sn", "3a", 0, 0, 0.7484], ["Sb", "3a", 0, 0, 0.2483]], "relaxed_in": "r²SCAN", "starting_structure": "a calculated one, made by putting other elements into a structure from the Materials Project or the Crystallography Open Database and relaxing it with the learned potential PET-OMat"}, "ground_state": {"method": "r²SCAN", "program": "our DFT code", "energy_above_hull_meV_per_atom": 13, "magnetic_order": "none"}, "notes_on_the_results": {"notes": ["Within 1.5 eV of the Fermi level the density of states, per eV and atom and averaged over about 0.1 eV, is highest (2.77) at +0.50 eV. It stays above half of that from +0.28 to +0.68 eV. Unaveraged, it is under 0.002, as in a gap or a very light band, from about −1.13 to −0.58 eV."]}, "run_times": {"this_property": ["Our DFT code, r²SCAN single point with density of states (6 atoms, 10×10×10 k-mesh, 18×18×18 k-mesh for the density of states): 34 s on 16 vCPUs (AMD EPYC)."]}}